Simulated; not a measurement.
{"material": "amorphous In₂O₃ on monolayer MoS₂", "family": "amorphous insulators on monolayer channels", "design": {"channel": "MoS2", "host": "In", "guest": null, "share": 0.1, "nitrogen": 0}, "what": "one periodic stack of partly crystallised In₂O₃ and monolayer MoS₂, with two interfaces", "formula": "In52Mo12H8O82S24", "method": "A stack is periodic, with one perfect trigonal prismatic sheet of 12 formula units between the two faces of a film of the insulator. The film was melted and quenched alone by the learned potential PET-MAD, with every mass set to 25 u, and four hydrogens on each face, which extra anions balance (two H₂O in an oxide). Restraints kept it within 21 Å, the anions apart, and each hydrogen on an anion near its face. That potential, with D3's dispersion, laid the sheet on the film and set the stack's height. Then r²SCAN+rVV10 relaxed its atoms for up to about eight steps at Γ, and r²SCAN at one other k-point lined up the sheet and the film's middle by the potentials at their atoms. The insulator's edges are medians over 6 cells of the glass alone, which PET-MAD quenched and r²SCAN relaxed. They are from PBE0 with 1/ε∞ of exact exchange, in one snapshot of PET-MAD's zero-point and 300 K vibrations. The sheet is cut from the 2H crystal, as r²SCAN+rVV10 relaxes that. Its edges are the free sheet's in HSE06, each moved as spin–orbit coupling moves r²SCAN's. The code is our DFT code, but for the crystal, the spin–orbit shifts and the glass's ε∞, which are VASP's.", "check_against_measurements": {"summary": "This method failed its check, against 20 barriers for holes by photoemission on MoS₂ and WS₂ of one or more layers. A change of insulator was 1.31 eV off (root mean square), where 0.5 was allowed and predicting no change gives 1.28. The values were 1.0 eV off, and the worst, one each of TiO₂ and ZnO, 2.5 eV. Three changes of channel on silica were 0.95 eV off, against 0.57. Six conduction edges by internal photoemission were from 0.4 eV too low to 1.4 eV too high. These figures are from before hydrogen was tethered to the anions in the melt. The channel's gap, which the barrier for electrons subtracts, is unchecked, as are the density, the permittivity and the bonds.", "properties": {}}, "caveats": ["The barriers rest on the dipoles of the film's faces, which the potential and the assumed amount of hydrogen set, and the standard errors leave that out. The potential feels no long-range field, and nothing keeps a film unpolarised. So a stack's barriers are for the film's middle, between faces whose own can differ by 2 eV. An insulator that is grown on a sheet may meet it quite differently, and its screening of the sheet's gap isn't included.", "A stack has a gap if r²SCAN gives it over 0.3 eV at its one k-point. The others are averaged in, and the mean is unsound if they are the majority.", "By our own rule, a cell is partly crystallised if its cations' strongest Bragg peak is over half a perfect crystal's. Glassy ones have 0.15 to 0.4 of it, and some lie between.", "The hybrid's gaps of these glasses can miss those of real films by about 2 eV either way. Silica's is 9.9 eV against a measured 8.9 (Afanas'ev and Stesmans, 2000).", "The quick quench leaves defects in some films, such as molecules of water, or silicon with under four anions."], "this_stack": {"electron_barrier_ev": -0.875, "hole_barrier_ev": 1.14, "r2scan_gap_at_one_k_point_ev": 1.237}, "mean_of_all_stacks": {"electron_barrier_ev": -0.743, "hole_barrier_ev": 1.008, "percent_with_a_gap": 100.0}, "partly_crystallised": true, "strongest_bragg_peak_of_the_cations": 0.531, "closest_pair_across_without_hydrogen": {"atoms": "S–O", "angstrom": 2.61}, "hydrogens_on_no_anion": 0, "oxygens_with_two_or_more_hydrogens": 1, "quench_ps": 15.6, "structure_from_learned_potential": {"lattice_angstrom": [[11.0, 0.0, 0.0], [-5.5, 9.526, 0.0], [0.0, 0.0, 26.516]], "sites_fractional": [["Mo", 0.1715, 0.6861, 0.059], ["S", 0.835, 0.3521, 0.0001], ["S", 0.8363, 0.3529, 0.1166], ["Mo", 0.3364, 0.0182, 0.0585], ["S", 0.0067, 0.6867, 0.0002], ["S", 0.0025, 0.6869, 0.1162], ["Mo", 0.1692, 0.1858, 0.0579], ["S", 0.837, 0.8531, 0.9983], ["S", 0.836, 0.8528, 0.116], ["Mo", 0.336, 0.5183, 0.0581], ["S", 0.003, 0.185, 0.9994], ["S", 0.0024, 0.1851, 0.1165], ["Mo", 0.5033, 0.8525, 0.0584], ["S", 0.1703, 0.5196, 0.9999], ["S", 0.1698, 0.5178, 0.1173], ["Mo", 0.5015, 0.3517, 0.0581], ["S", 0.1709, 0.02, 0.9994], ["S", 0.1681, 0.0188, 0.1165], ["Mo", 0.6696, 0.6871, 0.0568], ["S", 0.3358, 0.3521, 0.9993], ["S", 0.3357, 0.3516, 0.1168], ["Mo", 0.836, 0.0189, 0.0576], ["S", 0.5013, 0.6857, 0.9991], ["S", 0.5036, 0.6856, 0.1163], ["Mo", 0.6684, 0.184, 0.0584], ["S", 0.3368, 0.8521, 0.9999], ["S", 0.3379, 0.8531, 0.1176], ["Mo", 0.8371, 0.5204, 0.0579], ["S", 0.5024, 0.1846, 0.9996], ["S", 0.5028, 0.1859, 0.117], ["Mo", 0.0031, 0.8527, 0.0574], ["S", 0.6693, 0.5184, 0.9991], ["S", 0.6696, 0.5217, 0.1154], ["Mo", 0.0037, 0.3519, 0.0581], ["S", 0.6687, 0.0184, 0.9995], ["S", 0.6703, 0.0189, 0.1169], ["O", 0.3877, 0.527, 0.6811], ["O", 0.7952, 0.2731, 0.511], ["O", 0.8877, 0.8629, 0.8115], ["In", 0.0471, 0.5779, 0.7578], ["In", 0.2231, 0.3882, 0.732], ["O", 0.8365, 0.9097, 0.4294], ["In", 0.1924, 0.8032, 0.4545], ["O", 0.5991, 0.7495, 0.606], ["O", 0.4107, 0.8947, 0.4704], ["In", 0.3952, 0.6801, 0.6324], ["O", 0.0722, 0.1283, 0.3777], ["In", 0.1028, 0.1399, 0.6461], ["O", 0.9145, 0.4114, 0.808], ["O", 0.9246, 0.5405, 0.5984], ["In", 0.8576, 0.6211, 0.4662], ["O", 0.4957, 0.6232, 0.8079], ["O", 0.5073, 0.7184, 0.4348], ["In", 0.9545, 0.7497, 0.8561], ["O", 0.6564, 0.2711, 0.8512], ["O", 0.0807, 0.4014, 0.5608], ["O", 0.0865, 0.8465, 0.3095], ["O", 0.2671, 0.0215, 0.2315], ["In", 0.2956, 0.8925, 0.285], ["O", 0.0308, 0.5817, 0.4867], ["O", 0.4158, 0.5182, 0.2359], ["In", 0.3981, 0.1372, 0.389], ["In", 0.6057, 0.1055, 0.4853], ["In", 0.6738, 0.7374, 0.3883], ["In", 0.2793, 0.4147, 0.5451], ["O", 0.8476, 0.1485, 0.323], ["O", 0.2341, 0.573, 0.7574], ["In", 0.0525, 0.9216, 0.2366], ["O", 0.6596, 0.9589, 0.5235], ["In", 0.0963, 0.5399, 0.3504], ["O", 0.2099, 0.4098, 0.4675], ["O", 0.4603, 0.8909, 0.8242], ["In", 0.2099, 0.8194, 0.6681], ["O", 0.3205, 0.2462, 0.5141], ["O", 0.5965, 0.8555, 0.3367], ["In", 0.4921, 0.7621, 0.5099], ["O", 0.8827, 0.6119, 0.915], ["O", 0.4808, 0.5829, 0.3489], ["O", 0.7071, 0.4876, 0.5173], ["In", 0.4799, 0.8782, 0.3946], ["O", 0.0036, 0.7339, 0.4116], ["O", 0.7763, 0.2544, 0.6275], ["O", 0.0198, 0.7134, 0.7075], ["In", 0.4569, 0.6869, 0.2856], ["In", 0.7543, 0.8669, 0.6636], ["O", 0.0405, 0.2836, 0.6814], ["In", 0.8311, 0.5705, 0.6675], ["O", 0.8094, 0.1177, 0.7755], ["In", 0.1832, 0.1965, 0.451], ["In", 0.7338, 0.3584, 0.5684], ["O", 0.232, 0.034, 0.7796], ["O", 0.6389, 0.4574, 0.6168], ["In", 0.6965, 0.6778, 0.7767], ["In", 0.9949, 0.3695, 0.4818], ["In", 0.6738, 0.6281, 0.5693], ["In", 0.2713, 0.8915, 0.8165], ["O", 0.8829, 0.7197, 0.2265], ["In", 0.0406, 0.0297, 0.7688], ["O", 0.5945, 0.18, 0.7509], ["O", 0.79, 0.083, 0.8749], ["O", 0.4949, 0.5506, 0.5204], ["In", 0.959, 0.2512, 0.8296], ["O", 0.5127, 0.0481, 0.2571], ["O", 0.536, 0.2276, 0.4479], ["In", 0.7813, 0.9531, 0.2876], ["O", 0.5313, 0.1499, 0.5567], ["In", 0.1288, 0.635, 0.559], ["O", 0.7756, 0.5717, 0.8161], ["O", 0.8388, 0.8217, 0.3335], ["In", 0.6455, 0.59, 0.2234], ["O", 0.3374, 0.241, 0.3101], ["O", 0.9586, 0.9941, 0.6971], ["O", 0.1557, 0.8324, 0.5361], ["In", 0.522, 0.4, 0.4733], ["O", 0.2914, 0.2953, 0.6088], ["O", 0.6544, 0.5003, 0.7216], ["In", 0.1399, 0.232, 0.3084], ["O", 0.9997, 0.069, 0.2598], ["O", 0.1826, 0.9832, 0.6283], ["In", 0.8402, 0.4317, 0.8821], ["O", 0.6449, 0.7865, 0.2402], ["O", 0.2928, 0.2448, 0.7099], ["In", 0.3266, 0.5231, 0.4054], ["O", 0.8388, 0.7448, 0.6292], ["O", 0.8785, 0.4231, 0.7091], ["O", 0.6736, 0.5409, 0.2959], ["In", 0.5242, 0.4205, 0.3465], ["O", 0.5718, 0.3774, 0.2048], ["In", 0.8758, 0.1126, 0.4013], ["O", 0.0959, 0.7013, 0.8212], ["O", 0.8463, 0.774, 0.5205], ["In", 0.3452, 0.1415, 0.5797], ["In", 0.4394, 0.7535, 0.7612], ["O", 0.1283, 0.7028, 0.2145], ["In", 0.009, 0.858, 0.5782], ["O", 0.3241, 0.6387, 0.5546], ["In", 0.9985, 0.4064, 0.6323], ["O", 0.2044, 0.0153, 0.4306], ["O", 0.5734, 0.2571, 0.3361], ["O", 0.6822, 0.0069, 0.6703], ["In", 0.471, 0.3929, 0.6666], ["O", 0.3602, 0.9506, 0.3592], ["O", 0.6294, 0.7803, 0.7295], ["O", 0.4648, 0.174, 0.6528], ["O", 0.9087, 0.4872, 0.3191], ["O", 0.2717, 0.6933, 0.29], ["In", 0.8038, 0.1964, 0.7063], ["O", 0.3779, 0.3398, 0.4104], ["In", 0.7651, 0.2758, 0.352], ["In", 0.0231, 0.9162, 0.3801], ["O", 0.3394, 0.8802, 0.7337], ["In", 0.4568, 0.215, 0.2517], ["O", 0.116, 0.2402, 0.7925], ["O", 0.246, 0.6692, 0.4023], ["O", 0.1635, 0.9165, 0.8817], ["O", 0.9903, 0.3626, 0.8985], ["O", 0.3919, 0.8696, 0.6254], ["O", 0.9763, 0.031, 0.5801], ["In", 0.7129, 0.3866, 0.7762], ["O", 0.9393, 0.3453, 0.4025], ["In", 0.3872, 0.1082, 0.7248], ["O", 0.6762, 0.5538, 0.4162], ["In", 0.8517, 0.9733, 0.5117], ["O", 0.1741, 0.6162, 0.6415], ["In", 0.6377, 0.087, 0.8209], ["O", 0.9822, 0.1612, 0.4747], ["O", 0.6691, 0.0808, 0.4105], ["In", 0.5725, 0.0626, 0.6219], ["In", 0.8844, 0.6594, 0.3046], ["O", 0.1934, 0.4228, 0.3386], ["H", 0.1599, 0.6577, 0.2394], ["H", 0.3676, 0.5171, 0.2055], ["H", 0.5197, 0.0232, 0.2227], ["H", 0.0264, 0.6563, 0.2148], ["H", 0.7908, 0.9971, 0.8679], ["H", 0.1825, 0.0102, 0.8888], ["H", 0.4721, 0.6092, 0.8431], ["H", 0.9649, 0.2971, 0.9261]]}, "structure_after_r2scan": {"lattice_angstrom": [[11.0, 0.0, 0.0], [-5.5, 9.526, 0.0], [0.0, 0.0, 26.516]], "sites_fractional": [["Mo", 0.1474, 0.7233, 0.0608], ["S", 0.8126, 0.3896, 0.0026], ["S", 0.8132, 0.3902, 0.1205], ["Mo", 0.3135, 0.0555, 0.0611], ["S", 0.9809, 0.7252, 0.0028], ["S", 0.9824, 0.7237, 0.1195], ["Mo", 0.1463, 0.2223, 0.0622], ["S", 0.813, 0.8901, 0.0025], ["S", 0.8127, 0.8888, 0.121], ["Mo", 0.313, 0.5555, 0.0609], ["S", 0.9794, 0.2207, 0.004], ["S", 0.9793, 0.2232, 0.1209], ["Mo", 0.4796, 0.8895, 0.0612], ["S", 0.146, 0.5556, 0.0019], ["S", 0.1471, 0.556, 0.1197], ["Mo", 0.4794, 0.3881, 0.0617], ["S", 0.1461, 0.0562, 0.0028], ["S", 0.1465, 0.0547, 0.1209], ["Mo", 0.6466, 0.7238, 0.0613], ["S", 0.3126, 0.3877, 0.0026], ["S", 0.3133, 0.3895, 0.1204], ["Mo", 0.8122, 0.0554, 0.0622], ["S", 0.4799, 0.7229, 0.0022], ["S", 0.4789, 0.7224, 0.1201], ["Mo", 0.6458, 0.2228, 0.0618], ["S", 0.314, 0.8898, 0.0018], ["S", 0.3135, 0.8892, 0.12], ["Mo", 0.8151, 0.5576, 0.0613], ["S", 0.4799, 0.2226, 0.0024], ["S", 0.4785, 0.2213, 0.1205], ["Mo", 0.9796, 0.8896, 0.0617], ["S", 0.647, 0.5562, 0.0027], ["S", 0.6473, 0.5575, 0.1195], ["Mo", 0.9796, 0.3894, 0.0613], ["S", 0.647, 0.0567, 0.0027], ["S", 0.645, 0.0558, 0.1209], ["O", 0.3916, 0.5162, 0.6787], ["O", 0.7986, 0.2658, 0.5082], ["O", 0.8926, 0.8517, 0.8103], ["In", 0.0524, 0.5669, 0.7563], ["In", 0.2287, 0.3781, 0.7308], ["O", 0.8423, 0.9004, 0.4295], ["In", 0.1975, 0.7932, 0.4527], ["O", 0.6043, 0.7414, 0.604], ["O", 0.4148, 0.8848, 0.4695], ["In", 0.4004, 0.671, 0.6308], ["O", 0.0784, 0.1203, 0.3779], ["In", 0.1063, 0.1295, 0.6452], ["O", 0.9196, 0.4014, 0.8067], ["O", 0.9291, 0.5312, 0.5973], ["In", 0.8628, 0.6121, 0.4653], ["O", 0.5032, 0.6173, 0.8079], ["O", 0.5146, 0.7101, 0.4346], ["In", 0.9605, 0.7396, 0.8555], ["O", 0.6614, 0.2595, 0.8501], ["O", 0.0847, 0.3916, 0.5599], ["O", 0.097, 0.8418, 0.3094], ["O", 0.2794, 0.0187, 0.2318], ["In", 0.3033, 0.8813, 0.283], ["O", 0.0362, 0.5732, 0.4854], ["O", 0.4265, 0.5033, 0.2383], ["In", 0.399, 0.1277, 0.3848], ["In", 0.6082, 0.0968, 0.4832], ["In", 0.6805, 0.7303, 0.3873], ["In", 0.2829, 0.4042, 0.5443], ["O", 0.8539, 0.139, 0.322], ["O", 0.2402, 0.563, 0.756], ["In", 0.0645, 0.9194, 0.2371], ["O", 0.6626, 0.9519, 0.5239], ["In", 0.1082, 0.5346, 0.3472], ["O", 0.2143, 0.4009, 0.4671], ["O", 0.4657, 0.8813, 0.8229], ["In", 0.2143, 0.8087, 0.6667], ["O", 0.3233, 0.2336, 0.5136], ["O", 0.603, 0.8458, 0.3358], ["In", 0.4965, 0.7543, 0.509], ["O", 0.8982, 0.6038, 0.9148], ["O", 0.4886, 0.5738, 0.3486], ["O", 0.7119, 0.4782, 0.5162], ["In", 0.486, 0.8691, 0.3934], ["O", 0.007, 0.7223, 0.4097], ["O", 0.7825, 0.2423, 0.6253], ["O", 0.0241, 0.7015, 0.7058], ["In", 0.4647, 0.6764, 0.285], ["In", 0.7597, 0.8573, 0.6621], ["O", 0.0454, 0.2733, 0.6807], ["In", 0.8342, 0.5591, 0.6666], ["O", 0.8161, 0.1088, 0.7745], ["In", 0.1884, 0.1874, 0.4503], ["In", 0.7391, 0.3487, 0.5671], ["O", 0.2361, 0.023, 0.7774], ["O", 0.6427, 0.4463, 0.6157], ["In", 0.7019, 0.6674, 0.7761], ["In", 0.9999, 0.3602, 0.4804], ["In", 0.6774, 0.6173, 0.5682], ["In", 0.2773, 0.8827, 0.8152], ["O", 0.8932, 0.7164, 0.2274], ["In", 0.0442, 0.0197, 0.7681], ["O", 0.5997, 0.1684, 0.7498], ["O", 0.7961, 0.0706, 0.8739], ["O", 0.4977, 0.5377, 0.5198], ["In", 0.9647, 0.2424, 0.8289], ["O", 0.5225, 0.0348, 0.2572], ["O", 0.5369, 0.2162, 0.4447], ["In", 0.7878, 0.9451, 0.2865], ["O", 0.5364, 0.1419, 0.5549], ["In", 0.1332, 0.6252, 0.5578], ["O", 0.7787, 0.56, 0.8165], ["O", 0.8474, 0.8169, 0.3332], ["In", 0.6567, 0.5828, 0.2237], ["O", 0.3466, 0.2257, 0.3136], ["O", 0.963, 0.9838, 0.6962], ["O", 0.1591, 0.8229, 0.535], ["In", 0.5256, 0.3875, 0.473], ["O", 0.2944, 0.2834, 0.608], ["O", 0.6588, 0.4897, 0.7211], ["In", 0.1513, 0.2239, 0.3089], ["O", 0.0101, 0.0649, 0.26], ["O", 0.1855, 0.9724, 0.6273], ["In", 0.8438, 0.4224, 0.8809], ["O", 0.6521, 0.7782, 0.2393], ["O", 0.2998, 0.2359, 0.7095], ["In", 0.3343, 0.5142, 0.4052], ["O", 0.8417, 0.7331, 0.6284], ["O", 0.882, 0.4115, 0.7075], ["O", 0.6843, 0.5376, 0.2967], ["In", 0.5387, 0.4156, 0.3483], ["O", 0.5901, 0.3698, 0.2071], ["In", 0.8812, 0.1032, 0.4009], ["O", 0.1006, 0.6937, 0.8184], ["O", 0.8507, 0.7643, 0.5196], ["In", 0.349, 0.1294, 0.5789], ["In", 0.4455, 0.7438, 0.7601], ["O", 0.1309, 0.7051, 0.2143], ["In", 0.0115, 0.8463, 0.5776], ["O", 0.3281, 0.6291, 0.5532], ["In", 0.0034, 0.3969, 0.6317], ["O", 0.2097, 0.0044, 0.4297], ["O", 0.5858, 0.2512, 0.3338], ["O", 0.6843, 0.9945, 0.6695], ["In", 0.4754, 0.3818, 0.6656], ["O", 0.3686, 0.9419, 0.3571], ["O", 0.6345, 0.7682, 0.7278], ["O", 0.4698, 0.1621, 0.6511], ["O", 0.9191, 0.4802, 0.3169], ["O", 0.2778, 0.6811, 0.2878], ["In", 0.8053, 0.1846, 0.7053], ["O", 0.3829, 0.334, 0.4104], ["In", 0.7763, 0.2693, 0.3496], ["In", 0.0296, 0.9083, 0.3799], ["O", 0.3445, 0.8682, 0.732], ["In", 0.4734, 0.2068, 0.254], ["O", 0.1208, 0.2302, 0.7915], ["O", 0.2539, 0.6614, 0.4009], ["O", 0.1691, 0.9099, 0.88], ["O", 0.9902, 0.3511, 0.8981], ["O", 0.3965, 0.8599, 0.6235], ["O", 0.9745, 0.0174, 0.5807], ["In", 0.7178, 0.3758, 0.7752], ["O", 0.9462, 0.3354, 0.4013], ["In", 0.3928, 0.0968, 0.7233], ["O", 0.6821, 0.5441, 0.4153], ["In", 0.8542, 0.9639, 0.5113], ["O", 0.1792, 0.6066, 0.6402], ["In", 0.6441, 0.0759, 0.8202], ["O", 0.9873, 0.1515, 0.4749], ["O", 0.6746, 0.0696, 0.4098], ["In", 0.5791, 0.0511, 0.6189], ["In", 0.8952, 0.6545, 0.3054], ["O", 0.2026, 0.4147, 0.3379], ["H", 0.1568, 0.6478, 0.2351], ["H", 0.3725, 0.4897, 0.208], ["H", 0.5346, 0.0144, 0.2226], ["H", 0.0287, 0.6654, 0.2148], ["H", 0.7972, 0.9849, 0.8663], ["H", 0.1881, 0.0039, 0.8865], ["H", 0.4802, 0.6058, 0.8432], ["H", 0.9652, 0.2856, 0.926]]}, "definitions": "The barrier for holes is the channel's valence edge less the insulator's, and that for electrons is the insulator's conduction edge less the channel's. By our own rule, the glass's valence edge passes over one filled level for every 20 anions, which in oxides usually puts it 0.2 to 0.7 eV under the highest, and with nitrogen can put it further. Its conduction edge passes over up to as many empty levels that are spread over fewer than ten atoms.", "run_times": ["r²SCAN and HSE06 on the channel in our DFT code, 2 runs (3 to 12 atoms): 8 to 30 s each on 16 vCPUs (AMD EPYC, Intel Xeon).", "melt, quench and vibrations of the glass with PET-MAD, 6 runs (115 atoms): 1,498 to 3,510 s each on 4 vCPUs (AMD EPYC, Intel Xeon).", "r²SCAN relaxation of the glass in our DFT code, 6 runs (115 atoms): 99 to 531 s each on 16 vCPUs (AMD EPYC, Intel Xeon).", "levels of the glass in our DFT code, once with HSE06 and twice with dielectric-dependent PBE0, 6 runs (115 atoms): 359 to 813 s each on 16 vCPUs (AMD EPYC, Intel Xeon).", "melt and quench of the film with PET-MAD, 16 runs (142 atoms): 1,908 to 4,315 s each on 4 vCPUs (AMD EPYC).", "relaxation of the sheet on the film with PET-MAD and D3, 16 runs (178 atoms): 395 to 1,092 s each on 4 vCPUs (AMD EPYC).", "r²SCAN+rVV10 relaxation of the stack in our DFT code, 16 runs (178 atoms): 59 to 210 s each on 16 vCPUs (AMD EPYC, Intel Xeon)."]}